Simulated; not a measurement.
{"formula": "Ca4ScZn5", "space_group": "P4/mmm", "property": "surface energy and work function", "of": {"face": "(0 0 1)", "terminations": ["Zn, with Ca at 1.85 Å, Zn at 3.72 Å, Ca at 5.59 Å and Zn at 7.43 Å beneath it as cut", "Ca, with Zn at 1.99 Å beneath it as cut"]}, "method": {"name": "r²SCAN on a slab", "program": "dft", "known_error": "In our r²SCAN tests, work functions were 0.2 eV too low on average and up to 0.7 (37 faces of 16 crystals), and five elements' mean surface energies within 21% of measurement; compounds' are untested."}, "notes": ["The surface stress is rough: in our test on one face of a metal, it went from 0.8 to 1.9 N/m with the mesh and the thickness.", "The cut breaks 31.4 Ca–Zn (3.16 Å) bonds per nm², for the two new faces together.", "The slab's two sides differ, so its energy and stress are their means, and any pair of numbers is in the order of the terminations.", "The slab is bare and stoichiometric. A learned potential (PET-OMat) chose its cut and starting positions, from which r²SCAN relaxed it, with its middle held. A reconstruction may have been missed, and no other thickness was tried."], "structure": {"cell": {"a": 3.568, "c": 18.064}, "sites": [["Ca", "2g", 0, 0, 0.1893], ["Ca", "2g", 0, 0, 0.3965], ["Sc", "1a", 0, 0, 0], ["Zn", "1d", 0.5, 0.5, 0.5], ["Zn", "2h", 0.5, 0.5, 0.0791], ["Zn", "2h", 0.5, 0.5, 0.2943]], "relaxed_in": "r²SCAN", "starting_structure": "a calculated one from the Alexandria database", "slab": {"atoms": 10, "thickness_A": 18.1, "surface_cell": {"a": 3.57, "b": 3.57, "gamma": 90.0}}}, "values": {"mean_surface_energy_J_per_m2": 1.01, "work_function_eV": [3.85, 3.2], "mean_tensile_surface_stress_averaged_over_directions_N_per_m": 0.6, "outer_atoms_move_out_from_slab_middle_A": [{"Zn": 0.02}, {"Ca": -0.07}]}, "ground_state": {"method": "r²SCAN", "program": "dft", "energy_above_hull_meV_per_atom": 29, "magnetic_order": "none"}, "notes_on_the_results": {"notes": ["Another cut of this face gives 0.98 J/m², as the mean of its two sides."]}, "run_times": {"this_property": ["The learned potential PET-OMat, first guess at the structure, which DFT may not use (10 atoms): 8 s on 4 vCPUs (AMD EPYC).", "The learned potential PET-OMat, screening and relaxations of candidate slabs, 3 runs (at most 112 atoms): from 35 s (1 face) to 4.7 min (15 faces) on 16 vCPUs (AMD EPYC), summing to 6.0 min.", "r²SCAN relaxation in a fixed cell, 5 runs (cell with vacuum): from 17 s (10 atoms, 121 k-points, 4 steps) to 2.1 min (30 atoms, 22 k-points, 4 steps) on 16 vCPUs, summing to 5.3 min.", "r²SCAN single point, 6 runs: from 18 s (10 atoms, 1,024 k-points) to 43 s (30 atoms, 48 k-points, cell with vacuum) on 16 vCPUs, summing to 3.1 min.", "r²SCAN single point, 2 runs (10 atoms, 256 k-points, cell with vacuum): 51 to 53 s each on 4 vCPUs (Intel Xeon).", "Together these used 4.0 vCPU-hours.", "These runs were for 5 cuts of its faces together."]}}